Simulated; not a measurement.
{"formula": "Rb2CrO4", "space_group": "Pnma", "property": "infrared spectrum", "method": {"name": "r²SCAN, from the harmonic vibrations at Γ and the Born charges", "program": "dft", "known_error": "In our tests of r²SCAN on 200 measured infrared and Raman lines of 41 crystals, half of the frequencies were within 1.6% and nine in ten within 7%, soft ones worst, but no intensity was compared with a measurement."}, "notes": ["By symmetry, the optical modes are 13Ag + 8B1g + 13B2g + 8B3g, seen in Raman spectra alone; 12B1u + 7B2u + 12B3u, seen in infrared spectra alone; and 8Au, seen in neither.", "Only a few kinds of bond are examined in naming a mode's motion, so it may also stretch others.", "The lines are at their harmonic, transverse frequencies. Stability away from Γ wasn't calculated. Intensities are areas, averaged over directions and for a mole of the formula as it's written. A relative one has the largest as 100, and is null where symmetry forbids the line. Brackets give the direction of the field that is absorbed. Only the main shares of the kinetic energy are given.", "The remaining notes are on the crystal's structure and ground state.", "In a chromate or an alkali metal's vanadate, the gap in r²SCAN can be too wide, as four were by 15 to 23% in our tests."], "caution": "Some of these results are doubtful; see the notes after them.", "values": {"infrared_active_lines": 31, "strongest_line_cm-1": 917, "its_intensity_km_per_mol": 719, "total_intensity_km_per_mol": 2405, "highest_polar_longitudinal_frequency_cm-1": 976, "lines": [{"frequency_cm-1": 34, "symmetry": "Ag", "relative_intensity": null, "raman_active": true, "kinetic_energy": "Rb 59%, O 33%"}, {"frequency_cm-1": 42, "symmetry": "Au", "relative_intensity": null, "raman_active": false, "kinetic_energy": "Rb 51%, O 34%"}, {"frequency_cm-1": 48, "symmetry": "B1u (∥ c)", "relative_intensity": 0, "raman_active": false, "kinetic_energy": "Rb 68%, O 18%"}, {"frequency_cm-1": 51, "symmetry": "B3g", "relative_intensity": null, "raman_active": true, "kinetic_energy": "Rb 73%, O 22%"}, {"frequency_cm-1": 52, "symmetry": "B1g", "relative_intensity": null, "raman_active": true, "kinetic_energy": "Rb 52%, O 29%, Cr 18%"}, {"frequency_cm-1": 57, "symmetry": "B2g", "relative_intensity": null, "raman_active": true, "kinetic_energy": "Rb 85%"}, {"frequency_cm-1": 61, "symmetry": "Au", "relative_intensity": null, "raman_active": false, "kinetic_energy": "Rb 74%, O 22%"}, {"frequency_cm-1": 64, "symmetry": "B3u (∥ a)", "relative_intensity": 0, "raman_active": false, "kinetic_energy": "Rb 95%"}, {"frequency_cm-1": 65, "symmetry": "B1g", "relative_intensity": null, "raman_active": true, "kinetic_energy": "Rb 91%"}, {"frequency_cm-1": 67, "symmetry": "B3g", "relative_intensity": null, "raman_active": true, "kinetic_energy": "Rb 75%, O 21%"}, {"frequency_cm-1": 68, "symmetry": "Ag", "relative_intensity": null, "raman_active": true, "kinetic_energy": "Rb 64%, O 18%, Cr 18%"}, {"frequency_cm-1": 71, "symmetry": "B2u (∥ b)", "relative_intensity": 3, "raman_active": false, "kinetic_energy": "O 76%, Rb 19%", "motion": "turns CrO₄ groups"}, {"frequency_cm-1": 72, "symmetry": "Ag", "relative_intensity": null, "raman_active": true, "kinetic_energy": "Rb 86%"}, {"frequency_cm-1": 73, "symmetry": "Ag", "relative_intensity": null, "raman_active": true, "kinetic_energy": "Rb 98%"}, {"frequency_cm-1": 74, "symmetry": "B2g", "relative_intensity": null, "raman_active": true, "kinetic_energy": "Rb 87%"}, {"frequency_cm-1": 75, "symmetry": "B1u (∥ c)", "relative_intensity": 2, "raman_active": false, "kinetic_energy": "Rb 84%"}, {"frequency_cm-1": 78, "symmetry": "B3g", "relative_intensity": null, "raman_active": true, "kinetic_energy": "O 88%", "motion": "turns CrO₄ groups"}, {"frequency_cm-1": 80, "symmetry": "B2u (∥ b)", "relative_intensity": 0, "raman_active": false, "kinetic_energy": "Rb 80%, O 19%"}, {"frequency_cm-1": 84, "symmetry": "B3u (∥ a)", "relative_intensity": 1, "raman_active": false, "kinetic_energy": "Rb 87%"}, {"frequency_cm-1": 84, "symmetry": "B2g", "relative_intensity": null, "raman_active": true, "kinetic_energy": "Rb 60%, O 25%, Cr 15%"}, {"frequency_cm-1": 87, "symmetry": "B3u (∥ a)", "relative_intensity": 0, "raman_active": false, "kinetic_energy": "Rb 95%"}, {"frequency_cm-1": 88, "symmetry": "B1g", "relative_intensity": null, "raman_active": true, "kinetic_energy": "O 78%, Rb 20%", "motion": "turns CrO₄ groups"}, {"frequency_cm-1": 91, "symmetry": "Au", "relative_intensity": null, "raman_active": false, "kinetic_energy": "Rb 47%, O 41%"}, {"frequency_cm-1": 100, "symmetry": "B2g", "relative_intensity": null, "raman_active": true, "kinetic_energy": "Rb 54%, O 36%"}, {"frequency_cm-1": 102, "symmetry": "Ag", "relative_intensity": null, "raman_active": true, "kinetic_energy": "O 49%, Cr 35%, Rb 17%", "motion": "shifts CrO₄ groups"}, {"frequency_cm-1": 103, "symmetry": "Au", "relative_intensity": null, "raman_active": false, "kinetic_energy": "O 83%, Rb 17%", "motion": "turns CrO₄ groups"}, {"frequency_cm-1": 104, "symmetry": "B2u (∥ b)", "relative_intensity": 3, "raman_active": false, "kinetic_energy": "O 76%, Rb 18%", "motion": "turns CrO₄ groups"}, {"frequency_cm-1": 105, "symmetry": "B3g", "relative_intensity": null, "raman_active": true, "kinetic_energy": "O 46%, Rb 30%, Cr 24%", "motion": "shifts CrO₄ groups"}, {"frequency_cm-1": 106, "symmetry": "B1u (∥ c)", "relative_intensity": 2, "raman_active": false, "kinetic_energy": "Rb 50%, O 32%, Cr 18%"}, {"frequency_cm-1": 106, "symmetry": "B1u (∥ c)", "relative_intensity": 0, "raman_active": false, "kinetic_energy": "O 73%, Rb 25%", "motion": "turns CrO₄ groups"}, {"frequency_cm-1": 108, "symmetry": "B2g", "relative_intensity": null, "raman_active": true, "kinetic_energy": "Rb 46%, O 42%"}, {"frequency_cm-1": 112, "symmetry": "B1u (∥ c)", "relative_intensity": 8, "raman_active": false, "kinetic_energy": "Rb 69%, O 18%"}, {"frequency_cm-1": 113, "symmetry": "B3u (∥ a)", "relative_intensity": 2, "raman_active": false, "kinetic_energy": "O 82%", "motion": "turns CrO₄ groups"}, {"frequency_cm-1": 115, "symmetry": "B1g", "relative_intensity": null, "raman_active": true, "kinetic_energy": "O 58%, Rb 22%, Cr 20%"}, {"frequency_cm-1": 117, "symmetry": "B2u (∥ b)", "relative_intensity": 7, "raman_active": false, "kinetic_energy": "O 66%, Rb 24%"}, {"frequency_cm-1": 119, "symmetry": "Au", "relative_intensity": null, "raman_active": false, "kinetic_energy": "O 77%", "motion": "turns CrO₄ groups"}, {"frequency_cm-1": 120, "symmetry": "B3u (∥ a)", "relative_intensity": 4, "raman_active": false, "kinetic_energy": "O 44%, Cr 36%, Rb 20%", "motion": "shifts CrO₄ groups"}, {"frequency_cm-1": 120, "symmetry": "B3g", "relative_intensity": null, "raman_active": true, "kinetic_energy": "O 79%, Rb 21%", "motion": "turns CrO₄ groups"}, {"frequency_cm-1": 120, "symmetry": "Ag", "relative_intensity": null, "raman_active": true, "kinetic_energy": "Rb 42%, O 41%, Cr 17%"}, {"frequency_cm-1": 122, "symmetry": "B2g", "relative_intensity": null, "raman_active": true, "kinetic_energy": "Rb 38%, O 33%, Cr 29%", "motion": "shifts CrO₄ groups"}, {"frequency_cm-1": 124, "symmetry": "B1g", "relative_intensity": null, "raman_active": true, "kinetic_energy": "O 85%", "motion": "turns CrO₄ groups"}, {"frequency_cm-1": 132, "symmetry": "Ag", "relative_intensity": null, "raman_active": true, "kinetic_energy": "O 54%, Rb 34%"}, {"frequency_cm-1": 136, "symmetry": "B1u (∥ c)", "relative_intensity": 2, "raman_active": false, "kinetic_energy": "Rb 44%, O 40%, Cr 16%"}, {"frequency_cm-1": 139, "symmetry": "B3u (∥ a)", "relative_intensity": 7, "raman_active": false, "kinetic_energy": "O 46%, Rb 31%, Cr 22%"}, {"frequency_cm-1": 140, "symmetry": "B2g", "relative_intensity": null, "raman_active": true, "kinetic_energy": "O 53%, Rb 30%, Cr 17%"}, {"frequency_cm-1": 353, "symmetry": "Au", "relative_intensity": null, "raman_active": false, "kinetic_energy": "O 100%", "motion": "bends CrO₄ groups"}, {"frequency_cm-1": 354, "symmetry": "B2u (∥ b)", "relative_intensity": 0, "raman_active": false, "kinetic_energy": "O 100%", "motion": "bends CrO₄ groups"}, {"frequency_cm-1": 355, "symmetry": "Ag", "relative_intensity": null, "raman_active": true, "kinetic_energy": "O 100%", "motion": "bends CrO₄ groups"}, {"frequency_cm-1": 357, "symmetry": "B3u (∥ a)", "relative_intensity": 0, "raman_active": false, "kinetic_energy": "O 100%", "motion": "bends CrO₄ groups"}, {"frequency_cm-1": 357, "symmetry": "B1g", "relative_intensity": null, "raman_active": true, "kinetic_energy": "O 100%", "motion": "bends CrO₄ groups"}, {"frequency_cm-1": 359, "symmetry": "B3g", "relative_intensity": null, "raman_active": true, "kinetic_energy": "O 100%", "motion": "bends CrO₄ groups"}, {"frequency_cm-1": 360, "symmetry": "B2g", "relative_intensity": null, "raman_active": true, "kinetic_energy": "O 100%", "motion": "bends CrO₄ groups"}, {"frequency_cm-1": 365, "symmetry": "B1u (∥ c)", "relative_intensity": 0, "raman_active": false, "kinetic_energy": "O 100%", "motion": "bends CrO₄ groups"}, {"frequency_cm-1": 397, "symmetry": "Au", "relative_intensity": null, "raman_active": false, "kinetic_energy": "O 77%, Cr 23%", "motion": "bends CrO₄ groups"}, {"frequency_cm-1": 398, "symmetry": "B1u (∥ c)", "relative_intensity": 1, "raman_active": false, "kinetic_energy": "O 76%, Cr 24%", "motion": "bends CrO₄ groups"}, {"frequency_cm-1": 398, "symmetry": "B2u (∥ b)", "relative_intensity": 1, "raman_active": false, "kinetic_energy": "O 76%, Cr 23%", "motion": "bends CrO₄ groups"}, {"frequency_cm-1": 399, "symmetry": "Ag", "relative_intensity": null, "raman_active": true, "kinetic_energy": "O 78%, Cr 22%", "motion": "bends CrO₄ groups"}, {"frequency_cm-1": 399, "symmetry": "B3u (∥ a)", "relative_intensity": 0, "raman_active": false, "kinetic_energy": "O 78%, Cr 22%", "motion": "bends CrO₄ groups"}, {"frequency_cm-1": 399, "symmetry": "B2g", "relative_intensity": null, "raman_active": true, "kinetic_energy": "O 79%, Cr 21%", "motion": "bends CrO₄ groups"}, {"frequency_cm-1": 402, "symmetry": "B1g", "relative_intensity": null, "raman_active": true, "kinetic_energy": "O 78%, Cr 22%", "motion": "bends CrO₄ groups"}, {"frequency_cm-1": 405, "symmetry": "B3g", "relative_intensity": null, "raman_active": true, "kinetic_energy": "O 78%, Cr 22%", "motion": "bends CrO₄ groups"}, {"frequency_cm-1": 409, "symmetry": "B3u (∥ a)", "relative_intensity": 2, "raman_active": false, "kinetic_energy": "O 78%, Cr 21%", "motion": "bends CrO₄ groups"}, {"frequency_cm-1": 410, "symmetry": "Ag", "relative_intensity": null, "raman_active": true, "kinetic_energy": "O 80%, Cr 20%", "motion": "bends CrO₄ groups"}, {"frequency_cm-1": 413, "symmetry": "B1u (∥ c)", "relative_intensity": 0, "raman_active": false, "kinetic_energy": "O 79%, Cr 21%", "motion": "bends CrO₄ groups"}, {"frequency_cm-1": 413, "symmetry": "B2g", "relative_intensity": null, "raman_active": true, "kinetic_energy": "O 81%, Cr 19%", "motion": "bends CrO₄ groups"}, {"frequency_cm-1": 905, "symmetry": "Ag", "relative_intensity": null, "raman_active": true, "kinetic_energy": "O 83%, Cr 17%", "motion": "stretches Cr–O"}, {"frequency_cm-1": 906, "symmetry": "B1u (∥ c)", "relative_intensity": 13, "raman_active": false, "kinetic_energy": "O 95%", "motion": "stretches Cr–O"}, {"frequency_cm-1": 907, "symmetry": "B3u (∥ a)", "relative_intensity": 4, "raman_active": false, "kinetic_energy": "O 99%", "motion": "stretches Cr–O symmetrically"}, {"frequency_cm-1": 907, "symmetry": "B2g", "relative_intensity": null, "raman_active": true, "kinetic_energy": "O 98%", "motion": "stretches Cr–O symmetrically"}, {"frequency_cm-1": 912, "symmetry": "Ag", "relative_intensity": null, "raman_active": true, "kinetic_energy": "O 82%, Cr 18%", "motion": "stretches Cr–O"}, {"frequency_cm-1": 917, "symmetry": "B2u (∥ b)", "relative_intensity": 100, "raman_active": false, "kinetic_energy": "O 66%, Cr 34%", "motion": "stretches Cr–O antisymmetrically"}, {"frequency_cm-1": 918, "symmetry": "Au", "relative_intensity": null, "raman_active": false, "kinetic_energy": "O 66%, Cr 34%", "motion": "stretches Cr–O antisymmetrically"}, {"frequency_cm-1": 918, "symmetry": "B3g", "relative_intensity": null, "raman_active": true, "kinetic_energy": "O 66%, Cr 34%", "motion": "stretches Cr–O antisymmetrically"}, {"frequency_cm-1": 918, "symmetry": "B1g", "relative_intensity": null, "raman_active": true, "kinetic_energy": "O 66%, Cr 34%", "motion": "stretches Cr–O antisymmetrically"}, {"frequency_cm-1": 920, "symmetry": "B1u (∥ c)", "relative_intensity": 76, "raman_active": false, "kinetic_energy": "O 71%, Cr 29%", "motion": "stretches Cr–O antisymmetrically"}, {"frequency_cm-1": 922, "symmetry": "B3u (∥ a)", "relative_intensity": 95, "raman_active": false, "kinetic_energy": "O 67%, Cr 33%", "motion": "stretches Cr–O antisymmetrically"}, {"frequency_cm-1": 922, "symmetry": "B2g", "relative_intensity": null, "raman_active": true, "kinetic_energy": "O 68%, Cr 32%", "motion": "stretches Cr–O antisymmetrically"}, {"frequency_cm-1": 937, "symmetry": "Ag", "relative_intensity": null, "raman_active": true, "kinetic_energy": "O 66%, Cr 34%", "motion": "stretches Cr–O antisymmetrically"}, {"frequency_cm-1": 937, "symmetry": "B1u (∥ c)", "relative_intensity": 1, "raman_active": false, "kinetic_energy": "O 67%, Cr 33%", "motion": "stretches Cr–O antisymmetrically"}, {"frequency_cm-1": 953, "symmetry": "B2g", "relative_intensity": null, "raman_active": true, "kinetic_energy": "O 66%, Cr 34%", "motion": "stretches Cr–O antisymmetrically"}, {"frequency_cm-1": 967, "symmetry": "B3u (∥ a)", "relative_intensity": 0, "raman_active": false, "kinetic_energy": "O 68%, Cr 32%", "motion": "stretches Cr–O antisymmetrically"}]}, "structure": {"cell": {"a": 8.007, "b": 6.042, "c": 10.714}, "sites": [["Rb", "4c", 0.0161, 0.25, 0.1964], ["Rb", "4c", 0.3327, 0.25, 0.9106], ["Cr", "4c", 0.2666, 0.25, 0.5786], ["O", "4c", 0.2053, 0.25, 0.4319], ["O", "4c", 0.471, 0.25, 0.5863], ["O", "8d", 0.1928, 0.0279, 0.6476]], "relaxed_in": "r²SCAN", "starting_structure": "a measured one from the Crystallography Open Database"}, "ground_state": {"method": "r²SCAN", "program": "dft", "energy_above_hull_meV_per_atom": 0, "magnetic_order": "none"}, "notes_on_the_results": {"notes": ["The second strongest line, at 922 cm⁻¹, is 95% as strong as the strongest, so a small error could make them change places.", "The Born charges, as means over directions and each element's atoms, are 1.30 for Rb, 2.73 for Cr and −1.33 for O. A line's dipole needn't follow from the mean Born charges, since their principal values run from −2.60 to −0.61 for O."]}, "run_times": {"this_property": ["r²SCAN DFPT Γ-point phonons, permittivity and Born charges with their ground state (28 atoms, 24 k-points, further k-points of its own for the field's response): 8.5 min on 4 vCPUs (Intel Xeon Platinum 8124M)."]}}